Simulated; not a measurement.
{"formula": "Cu2MgSnTe4", "space_group": "I-4", "property": "point defect", "of": {"defect": "Mg vacancy"}, "method": {"name": "r²SCAN+rVV10 supercell at one k-point, searched from several starting structures in PBEsol, corrected for its size, and set against HSE06's band edges", "program": "VASP 6.6.1, with our DFT code for the band edges and the permittivity, and pydefect 0.10.1 for the correction"}, "notes": ["At a charge of 0 or above, the vacancy's holes can bond the anions around it in many ways. So further starting structures brought those anions together, or moved one towards the empty site. The most promising new structures, if any, were also relaxed in r²SCAN+rVV10, and count where it finds them clearly lower. A still lower one isn't ruled out.", "Only the nearest neighbours are listed, so longer bonds may be left out.", "The remaining notes are on the crystal's structure and ground state.", "The ground state's two gaps alone don't show whether spin–orbit coupling has inverted the bands.", "r²SCAN+rVV10 puts Cu's and Ag's filled d levels too high, so such a compound's gap is typically 0.6 to 1.1 eV too narrow, and can close.", "With spin–orbit coupling a gap in r²SCAN+rVV10 is usually too narrow, unless the bands are inverted, so it needn't be nearer the real one than the gap without."], "caution": "Some of these results are doubtful; see the notes after them.", "values": {"host_band_gap_eV": 0.71, "stable_charges": [0, -1, -2], "further_charges_may_be_stable": true, "transition_levels": [{"charges": "0/-1", "above_valence_band_eV": null, "below_conduction_band_eV": null}, {"charges": "-1/-2", "above_valence_band_eV": 0.21, "below_conduction_band_eV": 0.5}], "formation_energy_with_fermi_level_at_valence_band_top_eV": {"+2": 1.83, "0": null, "-1": 1.41, "-2": 1.63}, "formation_energy_with_fermi_level_in_mid_gap_eV": 0.92, "growth_for_these_energies": {"favours_the_defect": "most", "chemical_potentials_from_elements_at_0_K_eV": {"Mg": -1.97}, "in_equilibrium_with": ["the phases into which the crystal would decompose, in its place", "solid MgTe from the Materials Project", "solid MgTe₂ from the Materials Project"]}, "opposite_growth": {"chemical_potentials_from_elements_at_0_K_eV": {"Mg": -1.84}, "in_equilibrium_with": ["the phases into which the crystal would decompose, in its place", "elemental Cu", "solid MgTe from the Materials Project", "solid SnTe from the Materials Project", "solid Cu₅Sn₂Te₇ from the Materials Project"], "adds_to_formation_energy_eV": 0.13}, "unpaired_electrons": {"-1": 1, "-2": 0}}, "structure": {"cell": {"a": 6.178, "c": 12.358}, "sites": [["Cu", "2a", 0, 0, 0], ["Cu", "2c", 0, 0.5, 0.25], ["Mg", "2b", 0, 0, 0.5], ["Sn", "2d", 0, 0.5, 0.75], ["Te", "8g", 0.2196, 0.2509, 0.1233]], "relaxed_in": "r²SCAN+rVV10", "starting_structure": "a calculated one from the Open Quantum Materials Database"}, "ground_state": {"method": "r²SCAN+rVV10", "program": "our DFT code", "energy_above_hull_meV_per_atom": 30, "magnetic_order": "none"}, "notes_on_the_results": {"notes": ["Charges from +2 to −2 were calculated, in a supercell of 48 atoms whose images lie 11.6 Å apart. There, at one mean-value k-point, away from Γ, VASP relaxed 25 defect structures with PBEsol, and then, with r²SCAN+rVV10, the best at each charge that the defect held. A relaxation stops, often at its first step in the second functional, once it is predicted to gain under 4 meV more in the first or 8 meV in the second, and that gain is counted. One that runs out of steps may have up to 50 meV left. The size correction (after Kumagai and Oba) uses a static permittivity of 11.8 to 12.0 by axis, from our DFT code's perturbation theory with r²SCAN. That functional gives this crystal a direct gap of only 0.30 eV, so the permittivity is a rough one, from a coarse k-mesh that avoids the points of high symmetry.", "Aligned by the mean electrostatic potential, HSE06's valence-band top lies 0.41 eV below r²SCAN+rVV10's, and its conduction-band bottom 0.09 eV above r²SCAN+rVV10's, whose gap is 0.21 eV with the supercell's settings. These values leave out spin–orbit coupling, which narrows the ground state's gap by 0.15 eV. Unless it is said below, a deep level stays put while those edges move, so its depth changes by that edge's shift.", "The level (0/−1) isn't given: a further hole may well be held like the one before it, but this method can't show how deeply. It isn't known whether the defect can turn positive. At a charge of −1 the hole has a wide orbital made of the band's own states, so that hole's energy is counted from the valence-band top, and moves with it from r²SCAN to HSE06.", "At a charge of −2, its 4 nearest Te (at first 2.77 Å away) move about 0.3 Å inwards. At a charge of −1, with one unpaired electron and 48% of the atoms' spin on three Te and three Cu, its 4 nearest Te (at first 2.77 Å away) move about 0.25 Å inwards.", "At a charge of +2 it or the atoms near it can rearrange, but the best such structure that was found misses being stable by 0.46 eV where it comes nearest: one Te atom nearby moves 2.3 Å, into the empty site, and then has 3 Te at 2.94 to 3.06 Å and 1 Sn at 3.52 Å.", "These energies put the crystal 30 meV per atom above its competing phases of other formulas, so it is taken as level with them, which narrows the chemical potentials' range or fixes them.", "The following capture's numbers are only for information, and aren't settled, since a carrier has a wide orbital, which so small a cell confines. At a charge of −1 the defect can capture an electron from the conduction-band bottom, which frees 0.50 eV. The atoms then move, by 1.3 amu^½ Å in mass-weighted distance, and give 0.06 eV to phonons, so the emission peaks at 0.44 eV. Of that relaxation, 0.03 eV is the correction for the cell's size, mostly for the ions' polarisation beyond it. The motion and its forces are only those within the cell. They relax too little within the cell for the phonons' energy to be told from noise, but by a classical estimate the band is 0.13 eV wide at half its height at 300 K. As it came, that energy is 17 meV, for a Huang–Rhys factor of 3.4, which is only for information. The two states' parabolas cross 0.85 eV up, which is the classical barrier to capture without light. Any error in HSE06's gap passes into these energies.", "These further numbers aren't settled. By r²SCAN+rVV10's own states, at +2, +1, 0, −1 and −2, (0/−1) lies 0.10 eV inside the valence band. A carrier in a wide orbital is counted from its band edge there, and moves with it from r²SCAN to HSE06. The energy of so spread a hole depends on the cell. At its one k-point, the perfect crystal's highest filled level lies 0.30 eV below the valence-band top.", "With the Fermi level at the conduction-band bottom, Cu on Mg's site and a distant vacancy of Cu together cost 0.6 eV less, so there this vacancy may turn into such a pair.", "These numbers aren't settled, and are only for information. With the Fermi level at the valence-band top, the formation energy came out at 1.37 eV or less at a charge of 0. A bound isn't a run's energy, but that of the next charge with a weakly bound carrier added.", "With the Fermi level at the valence-band top, the formation energy is 1.85 eV at a charge of +1. By these runs that charge is never stable, and in a larger cell the defect may not keep it."], "on_the_method": {"known_error": "This sort of defect wasn't checked systematically, but donors' levels deeper than 0.1 eV were 0.4 eV from measured ones on average, and anion vacancies' 0.6 eV; formation energies were 0.5 eV off for Schottky and Frenkel pairs, nearly all in halides, and a like calculation of neutral oxygen vacancies was 0.8 eV off."}}, "run_times": {"this_property": ["Our DFT code, r²SCAN single point, 2 runs (8 atoms): 8 s (36 k-points) and 13 s (144 k-points) on 4 vCPUs (AMD EPYC).", "Our DFT code, r²SCAN single point with band energies, 3 runs (8 atoms, 5×5×5 k-mesh): from 11 s (bands at 3 k-points) to 29 s (bands at 80 k-points) on 4 vCPUs (AMD EPYC), summing to 53 s.", "Our DFT code, HSE06 single point with band energies, 2 runs (8 atoms, 75 k-points): 70 s (bands at 3 k-points) and 91 s (bands at 2 k-points) on 16 vCPUs.", "Our DFT code, HSE06 single point (8 atoms, 75 k-points): 54 s on 16 vCPUs (Intel Xeon).", "Our DFT code, r²SCAN single point with band energies (8 atoms, 75 k-points, bands at 4 k-points): 14 s on 4 vCPUs (Intel Xeon).", "Our DFT code, r²SCAN DFPT permittivity and Born charges with their ground state (8 atoms, 32 k-points): 14 min on 4 vCPUs (Intel Xeon).", "Our DFT code, r²SCAN DFPT Γ-point phonons with their ground state (8 atoms, 32 k-points): 14 min on 16 vCPUs (Intel Xeon).", "pydefect, finite-size charge corrections, 25 runs: 2 to 4 s each on 4 vCPUs, summing to 61 s.", "Its runs, timed or not, include those on the perfect crystal, and any on an element, but not those behind its hull of competing phases."]}}